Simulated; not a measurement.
{"formula": "Ca3MgAu3", "space_group": "Cmcm", "property": "Bader charges", "method": {"name": "r²SCAN, with Bader's analysis of the density", "program": "our DFT code", "known_error": "In our tests on over 100 crystals, our DFT code's and VASP's mean charges of an element differed by 0.01 e in the median, and by about 0.3 e at most, in perchlorates, where our DFT code's match a calculation with all the electrons."}, "notes": ["Sites are numbered by element in the order of the structure's list, and are given only where an element's atoms differ by 0.05 e or more.", "A Bader charge is not an oxidation state: in a salt it's usually smaller, and in an alloy it also counts how the atoms share the space.", "Our own script averages the atoms' charges, and gives any maximum of the density on a bond between two like atoms of a non-metal or metalloid to those atoms.", "Electrons between the atoms, as in an electride, count as an atom's unless the density has a maximum there.", "The values leave out spin–orbit coupling."], "values": {"mean_charges_e": {"Ca": 1.39, "Mg": 1.24, "Au": -1.8}, "charges_of_unlike_sites_e": {"Au1": -1.51, "Au2": -1.94}, "mean_basin_volumes_Å3": {"Ca": 15.1, "Mg": 11.2, "Au": 38.9}}, "structure": {"cell": {"a": 4.215, "b": 10.997, "c": 14.941}, "sites": [["Ca", "4c", 0, 0.0303, 0.25], ["Ca", "8f", 0, 0.3028, 0.1056], ["Mg", "4a", 0, 0, 0], ["Au", "4c", 0, 0.7498, 0.25], ["Au", "8f", 0, 0.4077, 0.5955]], "relaxed_in": "r²SCAN", "starting_structure": "a calculated one from the Alexandria database"}, "ground_state": {"method": "r²SCAN", "program": "our DFT code", "energy_above_hull_meV_per_atom": 40, "magnetic_order": "none"}, "run_times": {"this_property": ["Our DFT code, r²SCAN single point with Bader charges (14 atoms, 288 k-points): 20 s on 16 vCPUs (AMD EPYC)."]}}